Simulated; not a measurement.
{"formula": "Sr2ZnSbP", "space_group": "Cmc2_1", "property": "spin–orbit splittings at the band edges", "method": {"name": "r²SCAN with spin–orbit coupling", "program": "dft", "known_error": "In our tests on 11 semiconductors with no atom heavier than tellurium, r²SCAN's split-off energies were typically 5% under the measured ones (in Carrier and Wei, arXiv:cond-mat/0403409), while its gaps are usually too narrow, and its spin splittings have had only one test against measurement (Sakano et al., arXiv:1205.3005)."}, "notes": ["The bands, and so the gap, were made self-consistent with spin–orbit coupling, with no atom moved.", "Coordinates of k are in the reciprocal axes of the conventional cell."], "caution": "Some of these results are doubtful; see the notes after them.", "structure": {"cell": {"a": 4.351, "b": 18.385, "c": 7.192}, "sites": [["Sr", "4a", 0, 0.0115, 0], ["Sr", "4a", 0, 0.1925, 0.2413], ["Zn", "4a", 0, 0.3741, 0.0696], ["Sb", "4a", 0, 0.1657, 0.7455], ["P", "4a", 0, 0.4282, 0.7765]], "relaxed_in": "r²SCAN+rVV10", "starting_structure": "a calculated one, made by putting other elements into a structure from the Materials Project or the Crystallography Open Database and relaxing it with the learned potential PET-OMat"}, "values": {"r²SCAN_gap_without_the_coupling_eV": 0.38, "r²SCAN_gap_with_the_coupling_eV": 0.35, "valence_top_at": "near k = (0.01, 0.02, 0)", "conduction_bottom_at": "near k = (0.49, 0.04, 0)", "valence_spin_splitting_meV": 13, "valence_spin_splitting_coefficient_α_eV_Å": 0.64, "conduction_spin_splitting_meV": 6}, "ground_state": {"method": "r²SCAN+rVV10", "program": "dft", "energy_above_hull_meV_per_atom": 0, "magnetic_order": "none"}, "notes_on_the_results": {"notes": ["r²SCAN's gap with the coupling, 0.35 eV, is well under HSE06's with spin–orbit coupling, 0.63, which can make the spin splittings many times too large.", "Without the coupling, neither edge is a threefold level that lies clear of the other bands, so no split-off energy is given.", "Spins at the valence edge: the band's two branches lie 13 meV apart. The edge lies 0.012 Å⁻¹ from Γ, where time reversal makes them meet, and 2.3 meV higher than the band there. Near Γ they part by 2αk, with a linear coefficient α of 0.64 eV Å along [1 0 0] and next to nothing across it. The spins keep mostly to one axis, along [0 1 0]. Their component along it makes up 100% of their squared length, with each direction of k weighted by its splitting squared. By the same measure, Rashba's pattern makes up 49%.", "Spins at the conduction edge: the band's two branches lie 5.7 meV apart. The edge lies 0.158 Å⁻¹ from the zone-boundary point k = (0.5, 0.5, 0), where time reversal makes them meet, and 35 meV lower than the band there. That is more than the splitting, so the edge has been moved by something else, and no linear coefficient describes it. Close to that point the band's branches part by 2αk, with α of 0.10 eV Å roughly along [1 0 0] and next to nothing across it, which doesn't count as the edge's.", "The remaining notes are on the crystal's structure and ground state.", "In r²SCAN+rVV10, a gap as narrow as this crystal's is often half the real one, or less."]}, "run_times": {"this_property": ["r²SCAN single point, 2 runs (10 atoms): 10 s (36 k-points) and 19 s (160 k-points) on 4 vCPUs (AMD EPYC).", "r²SCAN single point with band energies (10 atoms, 120 k-points, bands at 84 k-points): 14 s on 16 vCPUs (AMD EPYC).", "r²SCAN single point with band energies, 3 runs (10 atoms, 120 k-points): from 16 s (bands at 8 k-points) to 18 s (bands at 11 k-points) on 4 vCPUs (AMD EPYC), summing to 50 s.", "r²SCAN+SOC single point with band energies (10 atoms, 48 k-points, with a search for the band edges over many further k-points): 37 s on 16 vCPUs (AMD EPYC).", "Together these used 19 vCPU-minutes."]}}